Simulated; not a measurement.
{"formula": "Ag2HgSnSe4", "space_group": "Pmn2_1", "property": "point defect", "of": {"defect": "Ag on Hg's site"}, "method": {"name": "r²SCAN+rVV10 supercell at one k-point, searched from several starting structures in PBEsol, corrected for its size, and set against HSE06's band edges, with the energies of the states that are stable or nearly so from a larger supercell of 96 atoms", "program": "VASP 6.6.1, with our DFT code for the band edges and the permittivity, and pydefect 0.10.1 for the correction", "known_error": "This sort of defect wasn't checked systematically, but donors' levels deeper than 0.1 eV were 0.4 eV from measured ones on average, and anion vacancies' 0.6 eV; formation energies were 0.5 eV off for Schottky and Frenkel pairs, nearly all in halides, and a like calculation of neutral oxygen vacancies was 0.8 eV off; those tests had no larger supercell and no host whose gap r²SCAN closes."}, "notes": ["Charges from +1 to −3 were calculated, in a supercell of 48 atoms whose images lie 10.3 Å apart. There, at one mean-value k-point, away from Γ, VASP relaxed 22 defect structures with PBEsol, and then, with r²SCAN+rVV10, the best at each charge that the defect held. A relaxation stops, often at its first step in the second functional, once it is predicted to gain under 4 meV more in the first or 8 meV in the second, and that gain is counted. One that runs out of steps may have up to 50 meV left. The size correction (after Kumagai and Oba) uses a static permittivity taken as 12.4 to 16.6 by axis. In our DFT code's perturbation theory with r²SCAN a polar vibration is too near zero in frequency to fix the permittivity, and that vibration is taken as real and very soft. That functional gives this crystal next to no gap, so the permittivity is a rough one, from a coarse k-mesh that avoids the points of high symmetry.", "Where Ag has a partly filled d or f shell, its levels are less sure, since r²SCAN misplaces such a shell.", "The remaining notes are on the crystal's structure and ground state.", "r²SCAN+rVV10 puts Cu's and Ag's filled d levels too high, so such a compound's gap is typically 0.6 to 1.1 eV too narrow, and can close."], "caution": "Some of these results are doubtful; see the notes after them.", "structure": {"cell": {"a": 8.386, "b": 7.45, "c": 7.073}, "sites": [["Ag", "4b", 0.2438, 0.1794, 0], ["Hg", "2a", 0, 0.3518, 0.4695], ["Sn", "2a", 0, 0.6678, 0.9791], ["Se", "2a", 0, 0.3489, 0.8529], ["Se", "2a", 0, 0.6828, 0.3408], ["Se", "4b", 0.2554, 0.1562, 0.3665]], "relaxed_in": "r²SCAN+rVV10", "starting_structure": "a measured one from the Crystallography Open Database"}, "values": {"host_band_gap_eV": 0.43, "stable_charges": [0, -1], "transition_levels": [{"charges": "0/-1", "above_valence_band_eV": 0.07, "below_conduction_band_eV": 0.37, "kind": "probably a shallow acceptor"}], "formation_energy_with_fermi_level_at_valence_band_top_eV": {"0": 0.52, "-1": 0.58}, "formation_energy_with_fermi_level_in_mid_gap_eV": 0.37, "growth_for_these_energies": {"favours_the_defect": "most", "chemical_potentials_from_elements_at_0_K_eV": {"Ag": -0.17, "Hg": -0.46}, "in_equilibrium_with": ["the phases into which the crystal would decompose, in its place", "solid HgSe from the Materials Project", "solid SnSe₂ from the Materials Project", "solid Ag₈SnSe₆ from the Materials Project", "solid AgSe₂ (structure by analogy)"]}, "opposite_growth": {"chemical_potentials_from_elements_at_0_K_eV": {"Ag": -0.1, "Hg": -0.32}, "in_equilibrium_with": ["the phases into which the crystal would decompose, in its place", "solid HgSe from the Materials Project", "solid SnSe₂ from the Materials Project", "solid Ag₈SnSe₆ from the Materials Project", "solid AgSnSe₂ from the Materials Project"], "adds_to_formation_energy_eV": 0.07}, "unpaired_electrons": {"0": 1, "-1": 0}}, "ground_state": {"method": "r²SCAN+rVV10", "program": "our DFT code", "energy_above_hull_meV_per_atom": 14, "magnetic_order": "none"}, "notes_on_the_results": {"notes": ["Aligned by the mean electrostatic potential, HSE06's valence-band top lies 0.30 eV below r²SCAN+rVV10's, and its conduction-band bottom 0.09 eV above r²SCAN+rVV10's, whose gap is 0.04 eV with the supercell's settings. Since its bands meet or nearly do, r²SCAN+rVV10's edges needn't be the same states as HSE06's, so whatever rests on them is rough. Spin–orbit coupling is left out, and may narrow that gap by up to a few tenths of an eV. Unless it is said below, a deep level stays put while those edges move, so its depth changes by that edge's shift.", "With r²SCAN+rVV10, VASP also relaxed the states that are stable or nearly so in a larger supercell, of 96 atoms whose images lie 13.3 Å apart, and corrected them likewise. That changed their energies by −0.13 eV at 0 and 0.00 eV at −1. The results include those changes, while the structures and any other state's energy are the first cell's. Counting from the valence-band top, the first cell alone gave (0/−1) not settled.", "At a charge of 0 the hole has a wide orbital made of the band's own states, so that hole's energy is counted from the valence-band top, and moves with it from r²SCAN to HSE06.", "At a charge of −1, it has 4 Se at 2.58 to 2.67 Å, where Hg had 4 Se at 2.63 to 2.71 Å. At a charge of 0, with one unpaired electron and 34% of the atoms' spin on four Se and two Ag, it has 4 Se at 2.57 to 2.66 Å, where Hg had 4 Se at 2.63 to 2.71 Å.", "These energies put the crystal 14 meV per atom above its competing phases of other formulas, which is within the functional's error, so it is taken as level with them, which narrows the chemical potentials' range or fixes them.", "With the Fermi level at the valence-band top, the formation energy is 0.89 eV at a charge of +1. By these runs that charge is never stable, and in a larger cell the defect may not keep it.", "The level (0/−1) is probably shallow, since nearly all of its depth is the correction for the cell's size. Only the nearest neighbours are listed, so longer bonds may be left out."]}, "run_times": {"this_property": ["Our DFT code, r²SCAN single point, 2 runs (16 atoms): 23 s (24 k-points) and 72 s (200 k-points) on 4 vCPUs (Intel Xeon).", "Our DFT code, r²SCAN single point with band energies (16 atoms, 120 k-points, bands at 127 k-points): 4 s on one H100 GPU.", "Our DFT code, r²SCAN single point with band energies, 2 runs (16 atoms, 120 k-points): 14 s (bands at 20 k-points) and 31 s (bands at 18 k-points) on 16 vCPUs.", "Our DFT code, r²SCAN single point with band energies (16 atoms, 54 k-points, bands at 4 k-points): 40 s on 4 vCPUs (Intel Xeon).", "Our DFT code, HSE06 single point with band energies, 2 runs (16 atoms, 36 k-points): 3.4 min (bands at 4 k-points) and 12 min (bands at 3 k-points) on 16 vCPUs (AMD EPYC).", "Our DFT code, HSE06 single point (16 atoms, 36 k-points): 9.7 min on 16 vCPUs (Intel Xeon).", "Our DFT code, r²SCAN DFPT permittivity and Born charges with their ground state (16 atoms, 3×3×3 k-mesh): 6.3 min on 16 vCPUs (AMD EPYC).", "Our DFT code, r²SCAN DFPT Γ-point phonons with their ground state (16 atoms, 3×3×3 k-mesh): 76 min on 16 vCPUs (AMD EPYC).", "pydefect, finite-size charge corrections, 23 runs: 2 to 3 s each on 4 vCPUs, summing to 51 s.", "Its runs, timed or not, include those on the perfect crystal, and any on an element, but not those behind its hull of competing phases."]}}